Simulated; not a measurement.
{"formula": "Y6Te5Se", "space_group": "C2/m", "property": "relaxed structure and formation energy", "method": {"name": "r²SCAN+rVV10", "program": "dft"}, "notes": ["A learned potential took the relaxation's first steps, and DFT finished it. No distortion of lower symmetry was looked for, except any that an order of spins or orbitals brings, so the crystal may be unstable against one.", "The values with spin–orbit coupling rest on a further run, with no atom moved. All the others leave it out.", "The hull is built from a list of measured and predicted phases of these elements, in the same method. Most of those were relaxed by a learned potential and then loosely by DFT, which in a few left the potential's cell as it was.", "In our tests the cohesive energies of 22 transition metals missed by 0.4 eV per atom on average, and a compound carries its elements' errors in proportion.", "The states at the Fermi level are averaged over about 0.1 eV.", "A label such as Y1 counts that element's sites, in the structure's order.", "The formation energy is relative to hcp Y (ferromagnetic in r²SCAN+rVV10, unlike the real metal; the moments lower that metal by about 40 meV per Y atom), trigonal Te and trigonal Se.", "Our list of phases has no other structure of this formula, so none was compared."], "structure": {"cell": {"a": 7.468, "b": 12.916, "c": 7.431, "beta": 109.28}, "sites": [["Y", "4i", 0.2786, 0, 0.737], ["Y", "8j", 0.2252, 0.3485, 0.7272], ["Te", "2a", 0, 0, 0], ["Te", "4g", 0, 0.3233, 0], ["Te", "4h", 0, 0.1641, 0.5], ["Se", "2d", 0, 0.5, 0.5]], "relaxed_in": "r²SCAN+rVV10", "before_relaxation": {"source": "a calculated one from the Alexandria database", "space_group": "C2/m", "cell": {"a": 7.501, "b": 13.002, "c": 7.474, "beta": 109.29}, "sites": [["Y", "4i", 0.2796, 0, 0.7398], ["Y", "8j", 0.2252, 0.3482, 0.7275], ["Te", "2a", 0, 0, 0], ["Te", "4g", 0, 0.3223, 0], ["Te", "4h", 0, 0.1635, 0.5], ["Se", "2d", 0, 0.5, 0.5]]}}, "values": {"formation_energy_eV_per_atom": -1.637, "energy_above_hull_meV_per_atom": 31, "cohesive_energy_eV_per_atom": 5.08, "band_gap_eV": 0.0, "states_at_fermi_level_per_eV_per_atom": 0.29, "unenhanced_sommerfeld_coefficient_mJ_per_K2_per_mol_of_atoms": 0.68, "density_g_per_cm3": 6.14, "volume_Å3_per_atom": 28.19, "magnetic_order": "none", "formation_energy_with_spin_orbit_eV_per_atom": -1.63, "band_gap_with_spin_orbit_eV": 0.0, "states_at_fermi_level_with_spin_orbit_per_eV_per_atom": 0.29, "dimensions_of_bonding": 3, "is_polar": false, "nearest_neighbours_Å": {"Y–Se": 2.76, "Y–Te": 3.05}, "neighbours": {"Y1": "1 Se at 2.79 Å and 5 Te (2 at 3.08, 2 at 3.10 and 1 at 3.29 Å) [YSeTe₅ octahedron, angles 84 to 95°]", "Y2": "1 Se at 2.76 Å and 5 Te at 3.05 to 3.24 Å [YSeTe₅ octahedron, angles 83 to 97°]", "Te1": "6 Y (4 at 3.07 and 2 at 3.29 Å)", "Te2": "6 Y (2 at 3.05, 2 at 3.10 and 2 at 3.24 Å)", "Te3": "6 Y (2 at 3.06 and 4 at 3.08 Å)", "Se": "6 Y (4 at 2.76 and 2 at 2.79 Å)"}, "shortest_distances_of_other_pairs_Å": {"Y–Y": 3.89}, "lowest_mixture_of_other_formulas": [{"formula": "YTe", "space_group": "P6_3/mmc", "share_of_atoms": 0.667, "formation_energy_eV_per_atom": -1.578, "structure_is_by_analogy": true}, {"formula": "Y2TeSe", "space_group": "P6_3/mmc", "share_of_atoms": 0.333, "formation_energy_eV_per_atom": -1.85, "structure_is_by_analogy": true}], "energy_above_that_mixture_meV_per_atom": 31}, "notes_on_the_results": {"notes": ["Through its 5 Te and 1 Se, each Y shares edges with 12 Y, and corners with 6 Y (Y–Se/Te–Y 168 to 180°).", "The YTe in the mixture lies 35 meV per atom below a measured form, which is in space group Fm-3m (COD 9008769).", "The relaxed crystal is itself among the listed phases, one from Alexandria.", "No lower state came from starting with parallel spins."], "on_the_method": {"known_error": "On compounds with a large volume per atom in our tests, it missed measured formation enthalpies by 0.06 eV per atom and volumes by 1.7% on average. Its competing phases and elements may have used any of our builds. Put on one zero, their energies agreed within 0.13 meV per atom in nine of ten, but about one magnetic run in fifty ended in another state."}}, "run_times": {"relaxation_and_ground_state": ["The learned potential PET-MAD, first guess at the structure, which DFT may not use (12 atoms): 11 s on 4 vCPUs (AMD EPYC).", "r²SCAN+rVV10 single point (12 atoms, 3×3×3 k-mesh, spin-polarised): 19 s on 4 vCPUs (AMD EPYC).", "r²SCAN+rVV10 single point, 4 runs (12 atoms): from 8 s (96 k-points, light settings) to 17 s (288 k-points) on 16 vCPUs (AMD EPYC), summing to 44 s.", "r²SCAN+rVV10 relaxation (12 atoms, 5×5×5 k-mesh, 5 steps): 20 s on 16 vCPUs (AMD EPYC).", "r²SCAN+rVV10 single point with band energies (12 atoms, 135 k-points, bands at 211 k-points): 22 s on 16 vCPUs (AMD EPYC).", "r²SCAN+rVV10 single point with density of states (12 atoms, 4×4×4 k-mesh, 8×8×8 k-mesh for the density of states): 14 s on 16 vCPUs (AMD EPYC).", "r²SCAN+rVV10+SOC single point with density of states (12 atoms, 4×4×4 k-mesh, 8×8×8 k-mesh for the density of states): 57 s on 16 vCPUs (AMD EPYC).", "Together these used 44 vCPU-minutes."]}}